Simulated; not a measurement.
{"formula": "Y(IO3)3", "space_group": "P2_1/c", "property": "electric field gradients and quadrupole couplings", "method": {"name": "r²SCAN", "program": "dft", "known_error": "In our tests on 74 crystals, 83 quadrupole couplings of various elements lay typically 10% from the measured ones, and within 25% four times in five, though small ones can be far off."}, "notes": ["The gradients are for atoms at rest. Vzz is the tensor's principal value of largest size. A coupling is the size of eQVzz/h, for the isotope's tabulated quadrupole moment Q (Stone, IAEA, INDC(NDS)-0833, 2021). A site's number counts its element's sites in the structure's order.", "Spin–orbit coupling is left out, which can move the gradients at and beside I. In our tests it moved some heavy elements' by next to nothing, and Bi's in Bi₂Se₃ by over half.", "The remaining notes are on the crystal's structure and ground state.", "The gap in r²SCAN is typically 20 to 30% too narrow, by our tests."], "caution": "Some of these results are doubtful; see the notes after them.", "values": {"sites": {"Y": {"Vzz_1e21_V_per_m2": -5.17, "asymmetry": 0.99}, "I1": {"Vzz_1e21_V_per_m2": -53.7, "asymmetry": 0.05, "Vzz_axis": "at 60° to its shortest bond (to O)", "isotope": "127I", "quadrupole_coupling_size_MHz": 894, "highest_NQR_line_MHz": 268}, "I2": {"Vzz_1e21_V_per_m2": -54.1, "asymmetry": 0.02, "Vzz_axis": "at 60° to its shortest bond (to O)", "isotope": "127I", "quadrupole_coupling_size_MHz": 899, "highest_NQR_line_MHz": 270}, "I3": {"Vzz_1e21_V_per_m2": -53.1, "asymmetry": 0.04, "Vzz_axis": "at 59° to its shortest bond (to O)", "isotope": "127I", "quadrupole_coupling_size_MHz": 884, "highest_NQR_line_MHz": 265}, "O1": {"Vzz_1e21_V_per_m2": 14.3, "asymmetry": 0.12, "isotope": "17O", "quadrupole_coupling_size_MHz": 8.88, "highest_NQR_line_MHz": 2.66}, "O2": {"Vzz_1e21_V_per_m2": 14.4, "asymmetry": 0.22, "isotope": "17O", "quadrupole_coupling_size_MHz": 8.91, "highest_NQR_line_MHz": 2.65}, "O3": {"Vzz_1e21_V_per_m2": 14.2, "asymmetry": 0.06, "isotope": "17O", "quadrupole_coupling_size_MHz": 8.76, "highest_NQR_line_MHz": 2.63}, "O4": {"Vzz_1e21_V_per_m2": 13.8, "asymmetry": 0.06, "isotope": "17O", "quadrupole_coupling_size_MHz": 8.55, "highest_NQR_line_MHz": 2.56}, "O5": {"Vzz_1e21_V_per_m2": 14.4, "asymmetry": 0.01, "isotope": "17O", "quadrupole_coupling_size_MHz": 8.9, "highest_NQR_line_MHz": 2.67}, "O6": {"Vzz_1e21_V_per_m2": 14.4, "asymmetry": 0.17, "isotope": "17O", "quadrupole_coupling_size_MHz": 8.94, "highest_NQR_line_MHz": 2.66}, "O7": {"Vzz_1e21_V_per_m2": 13.8, "asymmetry": 0.17, "isotope": "17O", "quadrupole_coupling_size_MHz": 8.56, "highest_NQR_line_MHz": 2.55}, "O8": {"Vzz_1e21_V_per_m2": 13.2, "asymmetry": 0.26, "isotope": "17O", "quadrupole_coupling_size_MHz": 8.17, "highest_NQR_line_MHz": 2.42}, "O9": {"Vzz_1e21_V_per_m2": 14.9, "asymmetry": 0.08, "isotope": "17O", "quadrupole_coupling_size_MHz": 9.22, "highest_NQR_line_MHz": 2.76}}}, "structure": {"cell": {"a": 7.081, "b": 8.549, "c": 13.372, "beta": 99.4}, "sites": [["Y", "4e", 0.1702, 0.243, 0.1453], ["I", "4e", 0.164, 0.7048, 0.1106], ["I", "4e", 0.2686, 0.0239, 0.8893], ["I", "4e", 0.3304, 0.5441, 0.8561], ["O", "4e", 0.0209, 0.5272, 0.3889], ["O", "4e", 0.0316, 0.1672, 0.4913], ["O", "4e", 0.1509, 0.696, 0.8232], ["O", "4e", 0.1491, 0.5249, 0.1809], ["O", "4e", 0.2226, 0.211, 0.8237], ["O", "4e", 0.3225, 0.0831, 0.02], ["O", "4e", 0.3382, 0.0311, 0.23], ["O", "4e", 0.3659, 0.6637, 0.0476], ["O", "4e", 0.4672, 0.1711, 0.639]], "relaxed_in": "r²SCAN", "starting_structure": "a calculated one from the Materials Project"}, "ground_state": {"method": "r²SCAN", "program": "dft", "energy_above_hull_meV_per_atom": 0, "magnetic_order": "none"}, "notes_on_the_results": {"notes": ["By Löwdin's projections, I1's p orbital along the axis of Vzz holds 1.18 electrons, and the two across it 0.84 each on average; I2's p orbital along the axis of Vzz holds 1.18 electrons, and the two across it 0.83 each on average; I3's p orbital along the axis of Vzz holds 1.16 electrons, and the two across it 0.83 each on average. These counts move charge from anions to cations, so they compare only between sites with like neighbours, and to about 0.03 electron. In our tests such counts followed large changes of a gradient, but not always those of about 10%.", "Where the asymmetry is near 1, Vzz's sign and axis say little."]}, "run_times": {"this_property": ["r²SCAN single point with electric field gradients (52 atoms, 60 k-points): 38 s on 16 vCPUs (AMD EPYC).", "r²SCAN single point (52 atoms, 60 k-points): 58 s on 16 vCPUs (Intel Xeon).", "Together these used 26 vCPU-minutes."]}}